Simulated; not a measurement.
{"formula": "La8As3P3N", "space_group": "R-3m", "property": "orbital make-up of the electronic states", "method": {"name": "r²SCAN+rVV10, with Löwdin's projections of the states", "program": "our DFT code", "known_error": "In our tests on 61 crystals, our DFT code and VASP agreed within 0.05 eV on a centre and 1 point on a share nine times in ten, but another choice of orbitals often changes a share by 10 to 60% of itself, and typically moves a centre by 0.1 eV, or by 0.3 for an early metal's d and 0.7 for a metal's p."}, "notes": ["Our DFT code projects the states on free atoms' orbitals, made orthogonal by Löwdin's method, and our own script averages over energy, so counts and shares are approximate.", "A shell's centre is the mean energy of the middle 80% of its filled states, over all its element's atoms, and its marks are the means around their 10% and 90% points. Its count includes its share of the bonds, so a formally empty shell has one too.", "What a shell has below the lowest energy that is counted, as in the 2s bands of N, O and F, is left out, so its count can be short.", "Energies are from the Fermi level, and states are counted down to −12 eV, or −17 for As 4s. A shell may have gaps between its marks, so its centre is a mean and needn't be a level. Weight in a distant band can pull a mark far out, and the centre too.", "Densities of states are of both spins, and are converged to about 5%, except beside narrow peaks and in dips. Those at the Fermi level are averaged over about 0.1 eV, so beside a steep edge they take in its tail.", "The rest of the states lies in shells that aren't named, such as most elements' outer s, or in no orbital, as between the atoms. Most metals' empty p shells aren't projected on, so their neighbours' counts and shares take in part of that weight.", "The d shell of La is wide enough to take in part of the neighbours' states, so its weight in the filled states and at the Fermi level can be too high.", "The f shell of La is empty in the free atom, so its count is mixed in from other states, and its weight in the filled states and at the Fermi level depends much on the projection.", "The remaining notes are on the crystal's structure and ground state.", "r²SCAN+rVV10 can give a metal moments that are too large, or that the real one lacks, and can choose the wrong order."], "caution": "The crystal's structure or ground state is in some doubt; see the notes after the results.", "structure": {"cell": {"a": 8.471, "c": 20.937}, "sites": [["La", "6c", 0, 0, 0.2519], ["La", "18h", 0.1537, 0.8463, 0.0748], ["As", "9d", 0.5, 0, 0.5], ["P", "9e", 0.5, 0, 0], ["N", "3a", 0, 0, 0]], "relaxed_in": "r²SCAN+rVV10", "starting_structure": "a calculated one from the Alexandria database"}, "values": {"filled_shells": {"La 5d": {"electrons_per_atom": 1.9, "centre_eV": -2.5, "lower_mark_eV": -7.4, "upper_mark_eV": -0.6}, "La 4f": {"electrons_per_atom": 0.2, "centre_eV": -1.99, "lower_mark_eV": -4.6, "upper_mark_eV": -0.6}, "As 4s": {"electrons_per_atom": 1.5, "centre_eV": -10.24, "lower_mark_eV": -10.5, "upper_mark_eV": -9.6}, "As 4p": {"electrons_per_atom": 3.8, "centre_eV": -2.24, "lower_mark_eV": -3.3, "upper_mark_eV": -1.5}, "P 3p": {"electrons_per_atom": 3.8, "centre_eV": -2.39, "lower_mark_eV": -3.4, "upper_mark_eV": -1.6}, "N 2p": {"electrons_per_atom": 4.0, "centre_eV": -2.79, "lower_mark_eV": -3.3, "upper_mark_eV": -2.3}}, "states_at_the_fermi_level_per_eV_per_atom": 0.4, "mean_states_per_eV_per_atom_in_ranges_from_the_fermi_level": {"−1.5 to 0 eV": 0.25, "−0.3 to 0 eV": 0.3, "0 to 0.3 eV": 0.58, "0 to 1.5 eV": 0.62}, "shares_at_the_fermi_level_percent": {"La 5d": 81, "La 4f": 7, "As 4p": 4, "P 3p": 4, "the rest": 4}, "states_at_the_fermi_level_per_eV_per_atom_of_its_element": {"La 5d": 0.6, "La 4f": 0.053, "As 4s": 0.002, "As 4p": 0.087, "P 3p": 0.074, "N 2p": 0.006}}, "ground_state": {"method": "r²SCAN+rVV10", "program": "our DFT code", "energy_above_hull_meV_per_atom": 70, "magnetic_order": "ferromagnetic", "kind_of_order_is_decided_in_this_method": false}, "notes_on_the_results": {"notes": ["Within 1.5 eV of the Fermi level the density of states, per eV and atom and averaged over about 0.1 eV, is highest (1.09) at the upper end of that range. Within 1.5 eV of the Fermi level it is lowest (0.031) at −0.85 eV.", "The remaining notes are on the crystal's structure and ground state.", "The magnetic order is undecided, since a rougher run with opposed spins, which are slight within the atomic spheres, ended near or below parallel spins and wasn't followed up."]}, "run_times": {"this_property": ["Our DFT code, r²SCAN+rVV10 single point with density of states, 2 runs (15 atoms, 10×10×10 k-mesh for the density of states, spin-polarised): 1.8 min (5×5×5 k-mesh) and 2.4 min (8×8×8 k-mesh) on 16 vCPUs (AMD EPYC)."]}}